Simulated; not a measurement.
{"formula": "Hf3Cu4Sn4", "space_group": "I-42m", "property": "electric field gradients and quadrupole couplings", "method": {"name": "r²SCAN", "program": "dft", "known_error": "In our tests on 74 crystals, 83 quadrupole couplings of various elements lay typically 10% from the measured ones, and within 25% four times in five, though small ones can be far off."}, "notes": ["The gradients are for atoms at rest. Vzz is the tensor's principal value of largest size. A coupling is the size of eQVzz/h, for the isotope's tabulated quadrupole moment Q (Stone, IAEA, INDC(NDS)-0833, 2021). A site's number counts its element's sites in the structure's order.", "Spin–orbit coupling is left out, which can move the gradients at and beside Hf and Sn. In our tests it moved some heavy elements' by next to nothing, and Bi's in Bi₂Se₃ by over half.", "The remaining notes are on the crystal's structure and ground state.", "r²SCAN puts grey tin, the reference for Sn, about 0.1 eV per atom too far below white tin, the metal (against the real difference in Mehl et al., arXiv:2010.07168). So a metal's formation energy can be about 0.1 eV too high for each Sn atom, as our fit to measured intermetallics also finds, with a wide scatter. That changes its energy above the hull only where elemental Sn is a competing phase."], "caution": "Some of these results are doubtful; see the notes after them.", "structure": {"cell": {"a": 6.121, "c": 12.21}, "sites": [["Hf", "2a", 0, 0, 0], ["Hf", "4d", 0, 0.5, 0.25], ["Cu", "8i", 0.2455, 0.2455, 0.1256], ["Sn", "4c", 0, 0.5, 0], ["Sn", "4e", 0, 0, 0.2598]], "relaxed_in": "r²SCAN", "starting_structure": "a calculated one from the Open Quantum Materials Database"}, "values": {"sites": {"Hf1": {"Vzz_1e21_V_per_m2": 3.03, "asymmetry": 0.0, "isotope": "177Hf", "quadrupole_coupling_size_MHz": 247, "highest_NQR_line_MHz": 52.9}, "Hf2": {"Vzz_1e21_V_per_m2": -3.24, "asymmetry": 0.0, "isotope": "177Hf", "quadrupole_coupling_size_MHz": 264, "highest_NQR_line_MHz": 56.6}, "Cu": {"Vzz_1e21_V_per_m2": 0.59, "asymmetry": 0.61, "Vzz_axis": "along its bonds to Hf and Sn", "isotope": "63Cu", "quadrupole_coupling_size_MHz": 3.14, "highest_NQR_line_MHz": 1.66}, "Sn1": {"Vzz_1e21_V_per_m2": 13.9, "asymmetry": 0.0}, "Sn2": {"Vzz_1e21_V_per_m2": -9.02, "asymmetry": 0.82}}}, "ground_state": {"method": "r²SCAN", "program": "dft", "energy_above_hull_meV_per_atom": 4, "magnetic_order": "none"}, "notes_on_the_results": {"notes": ["By Löwdin's projections, Cu's d orbitals hold 9.64 electrons, and dxy + dx²−y² − (dxz + dyz)/2 − dz² is +0.02, with z along the axis of Vzz. These counts move charge from anions to cations, so they compare only between sites with like neighbours, and to about 0.03 electron. A positive imbalance makes Vzz more positive, but uneven p orbitals, which aren't counted, often outweigh it.", "At Hf1, Hf2, Sn1 and Sn2, a coarser mesh of k-points may change the gradient by up to a quarter, or by 0.04 × 10²¹ V/m² where it is small.", "Where the asymmetry is near 1, Vzz's sign and axis say little.", "The remaining notes are on the crystal's structure and ground state.", "The ground state's bands, in r²SCAN, touch or overlap only slightly, and that functional can close a real gap."]}, "run_times": {"this_property": ["r²SCAN single point with electric field gradients (11 atoms, 864 k-points): 30 s on 16 vCPUs (AMD EPYC).", "r²SCAN single point with electric field gradients (11 atoms, 392 k-points): 31 s on 4 vCPUs (AMD EPYC).", "r²SCAN single point (11 atoms, 392 k-points): 41 s on 4 vCPUs (AMD EPYC).", "Together these used 13 vCPU-minutes."]}}